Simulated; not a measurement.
{"formula": "InAlP2", "space_group": "P-4m2", "property": "a dopant's or impurity's charge states, levels and formation energy", "of": {"defect": "K on In's site"}, "series": ["Guests on In's site in InAlP2 (P-4m2)", "K on In's site in different crystals"], "results": {"r²SCAN": {"method": {"name": "r²SCAN supercell at one k-point, searched from several starting structures in PBEsol, with more supplied afterwards, corrected for its size, and set against HSE06's band edges, with the energies of the states that are stable or nearly so from a larger supercell of 96 atoms", "program": "VASP 6.6.1 for the supercells and the alignment of the band edges, and our DFT code for the host's permittivities, gap in HSE06 and competing phases, with our own scripts for the search, the relaxations and the size correction", "known_error": "As it's run here, against 16 measured levels of s and p elements on a site (12 in Si or Ge), this method was 0.09 eV off on average, or 7% of the gap (34% at worst), where guessing mid-gap is 31% off. That passed our mark. It gave no value for 2 more. The tests of the method as it's run here weren't blind: the calculation, and our rules for which values count, were refined after results on those cases had been seen, though nothing was fitted to them. Formation energies were checked only for 8 interstitial 3d metals in Si, and were 0.43 eV (16%) from measured ones on average, and mostly too low.", "formation_energies": "They are VASP's, all raised by 0.02 eV, which is our DFT code's difference from it on single points at a charge of −1, each with its own elements. That is because VASP's PAW files here are lighter."}, "values": {"host_band_gap_in_HSE06_eV": 2.27, "stable_charges": [1, 0, -1, -2], "further_charges_may_be_stable": true, "transition_levels": [{"charges": "+1/0", "above_valence_band_eV": 0.52, "below_conduction_band_eV": 1.75}, {"charges": "0/-1", "above_valence_band_eV": 0.73, "below_conduction_band_eV": 1.53}, {"charges": "-1/-2", "above_valence_band_eV": 1.27, "below_conduction_band_eV": 1.0}], "formation_energy_with_fermi_level_at_valence_band_top_eV": {"+1": 3.48, "0": 3.99, "-1": 4.73, "-2": 5.99}, "formation_energy_with_fermi_level_in_mid_gap_eV": 3.59, "growth_for_these_energies": {"favours_the_defect": "most", "chemical_potentials_from_elements_at_0_K_eV": {"K": -0.84, "In": -0.37}, "in_equilibrium_with": ["the phases into which the crystal would decompose, in its place", "solid InP from the Materials Project", "solid K₂P₃ from the Materials Project", "solid K₃Al₂P₃ (structure by analogy)", "solid AlP from the Materials Project"]}, "unpaired_electrons": {"+1": 1, "0": null, "-1": 1, "-2": 0}}, "bader_charges": {"method": "Bader's partition of r²SCAN's density in our DFT code, on VASP's structures and spins, in units of e. They are usually much smaller than formal charges.", "by_the_cell's_charge": {"+2": {"guest": 0.78, "atom_that_it_replaces": 0.97, "nearest_neighbours": [{"element": "Al", "count": 1, "mean_charge": 2.17, "in_the_perfect_crystal": 2.2}, {"element": "P", "count": 4, "mean_charge": -1.4, "in_the_perfect_crystal": -1.59}]}, "+1": {"guest": 0.76, "atom_that_it_replaces": 0.97, "nearest_neighbours": [{"element": "In", "count": 1, "mean_charge": 0.93, "in_the_perfect_crystal": 0.97}, {"element": "Al", "count": 1, "mean_charge": 2.16, "in_the_perfect_crystal": 2.2}, {"element": "P", "count": 4, "mean_charge": -1.5, "in_the_perfect_crystal": -1.59}]}, "0": {"guest": 0.74, "atom_that_it_replaces": 0.97, "nearest_neighbours": [{"element": "P", "count": 4, "mean_charge": -1.57, "in_the_perfect_crystal": -1.59}]}, "−1": {"guest": 0.73, "atom_that_it_replaces": 0.97, "nearest_neighbours": [{"element": "P", "count": 4, "mean_charge": -1.67, "in_the_perfect_crystal": -1.59}]}, "−2": {"guest": 0.71, "atom_that_it_replaces": 0.97, "nearest_neighbours": [{"element": "P", "count": 4, "mean_charge": -1.8, "in_the_perfect_crystal": -1.59}]}}}, "second_code": {"method": "Our DFT code repeated the stable states in r²SCAN as single points on VASP's structures and spins, with its own PAW files and its own energies of the elements. It then searched each for a lower electronic state, with the spin free and the atoms held. The structures, the band edges, any change in a larger supercell and any hydrogen-like estimate are taken from the first calculation, so those aren't checked.", "levels_above_valence_band": {"(+1/0)": {"VASP_eV": 0.52, "dft_eV": 0.55, "difference_as_percent_of_the_gap": 1.5}, "(0/−1)": {"VASP_eV": 0.73, "dft_eV": 0.72, "difference_as_percent_of_the_gap": -0.7}, "(−1/−2)": {"VASP_eV": 1.27, "dft_eV": 1.25, "difference_as_percent_of_the_gap": -0.7}}, "formation_energy_from_the_elements_in_mid_gap": {"VASP_eV": 3.1, "dft_eV": 3.12, "difference_as_percent": 0.5}, "search_by_charge": {"+2": "It found no state more than 0.05 eV lower.", "+1": "It found no state more than 0.05 eV lower.", "0": "It found no state more than 0.05 eV lower.", "−1": "It found no state more than 0.05 eV lower.", "−2": "It found no state more than 0.05 eV lower."}}, "g0w0": {"method": "Our DFT code ran G₀W₀ from r²SCAN, without spin–orbit coupling, on the host's own cell, with a k-mesh of 4×4×3, and on the defect's closed shells, with the supercell's 48 sites and one k-point. A closed shell's quasiparticle gives the level with the atoms held, and our own code corrects that for the cell's size, taking its charge as a point. VASP's energy of the relaxation that follows is added where an electron leaves, and subtracted where one arrives. A level that takes several electrons at once is the mean of its steps. These levels weren't converged in the cell's size or checked against measurements, and a d or f level can depend strongly on the functional from which G₀W₀ starts.", "host's_gap_eV": 2.49, "levels": {"(−1/−2)": {"r²SCAN's_level_as_percent_of_HSE06's_gap": 56, "G₀W₀'s_level_above_its_valence_band_eV": 1.33, "as_percent_of_its_gap": 54, "steps": [{"from_charge": -2, "to_charge": -1, "G₀W₀'s_level_with_the_atoms_held_eV": 1.12, "r²SCAN's_relaxation_energy_eV": 0.25, "change_in_a_larger_supercell_eV": -0.04}]}}}}, "HSE06": {"method": {"name": "HSE06 supercell at one k-point, with the atoms relaxed from where r²SCAN left them after a search in PBEsol, and from the structures that were supplied afterwards, and corrected for its size, with r²SCAN's changes of energy in a larger supercell of 96 atoms", "program": "Our DFT code, after the semilocal runs in VASP 6.6.1, with our own scripts for the search, the relaxations and the size correction", "known_error": "As it's run here, against 18 measured levels of s and p elements on a site (13 in Si or Ge), this method was 0.08 eV off on average, or 9% of the gap (36% at worst), and mostly too high, where guessing mid-gap is 32% off. That passed our mark. The tests of the method as it's run here weren't blind: the calculation, and our rules for which values count, were refined after results on those cases had been seen, though nothing was fitted to them."}, "values": {"host_band_gap_eV": 2.27, "stable_charges": [1, 0, -1, -2], "transition_levels": [{"charges": "+1/0", "above_valence_band_eV": 0.49, "below_conduction_band_eV": 1.77}, {"charges": "0/-1", "above_valence_band_eV": 0.74, "below_conduction_band_eV": 1.52}, {"charges": "-1/-2", "above_valence_band_eV": 1.18, "below_conduction_band_eV": 1.09}], "further_charges_may_be_stable": true}}, "DD-RSH-CAM": {"method": {"name": "DD-RSH-CAM supercell at one k-point, with the atoms relaxed from where r²SCAN left them after a search in PBEsol, and from the structures that were supplied afterwards, and corrected for its size, with r²SCAN's changes of energy in a larger supercell of 96 atoms", "program": "Our DFT code, after the semilocal runs in VASP 6.6.1, with our own scripts for the search, the relaxations and the size correction", "known_error": "As it's run here, against 16 measured levels of s and p elements on a site (13 in Si or Ge), this method was 0.10 eV off on average, or 10% of the gap (42% at worst), and mostly too high, where guessing mid-gap is 31% off. That passed our mark. It gave no value for 2 more. The tests of the method as it's run here weren't blind: the calculation, and our rules for which values count, were refined after results on those cases had been seen, though nothing was fitted to them."}, "values": {"host_band_gap_eV": 2.38, "stable_charges": [1, 0, -1, -2], "further_charges_may_be_stable": true, "transition_levels": [{"charges": "+1/0", "above_valence_band_eV": 0.59, "below_conduction_band_eV": 1.79}, {"charges": "0/-1", "above_valence_band_eV": 0.84, "below_conduction_band_eV": 1.54}, {"charges": "-1/-2", "above_valence_band_eV": 1.3, "below_conduction_band_eV": 1.08}]}}}, "formation_energy_from_the_elements_in_mid_gap": {"about": "The guest comes from its element at 0 K, and any atom that it replaces returns to its own, so no compound limits their chemical potentials. The Fermi level is in the middle of HSE06's gap, and each method has its own lowest charge there. The elements have r²SCAN's structures and magnetic orders in each method, but for weak moments and moves worth under 0.05 eV, and any change that r²SCAN found in a larger supercell is added in each, unless the notes on HSE06 say otherwise. Unless it's noted otherwise, the r²SCAN and rev-vdW-DF2 values are VASP's, shifted by our DFT code's difference from it on single points in r²SCAN. The HSE06 value comes from the same code and supercells as its levels, with no dispersion forces. The rev-vdW-DF2 value comes from single points in VASP on r²SCAN's structures and spins, at each charge within 0.5 eV of the lowest in r²SCAN. HSE06's and rev-vdW-DF2's formation energies haven't been checked against measurements.", "r²SCAN": {"program": "VASP, shifted towards our DFT code", "charge": -1, "energy_eV": 3.12}, "HSE06": {"program": "our DFT code", "charge": -1, "energy_eV": 3.29, "by_charge_with_fermi_level_at_valence_band_top_eV": {"+1": 3.19, "0": 3.68, "−1": 4.42, "−2": 5.6}}, "rev-vdW-DF2": {"program": "VASP, shifted towards our DFT code", "charge": -1, "energy_eV": 2.74}, "agreement": {"on_the_sign": "they agree", "spread_eV": 0.55, "spread_as_percent_of_the_mean_size": 18}}, "explaining_quantities": {"about": "These are for the first supercell, and the charges that came out stable, except those whose energy is only an estimate. Each functional relaxes from the last one's structure, and stops once it's predicted to gain under 8 meV more (16 in r²SCAN, after its first step), so distances may be a few hundredths of an Å off its own minimum, or still the last one's. One k-point can split bonds that should be equal, by as much as 6% for a soft centre in a narrow gap, and so a splitting of that size doesn't show a real distortion. A guest's move off its site may be false too. Orbitals are Kohn–Sham ones at the supercell's one k-point, which misses the band edges, and count from that functional's own valence-band top with no correction for the cell's charge, so they aren't transition levels. The nearest atoms needn't all be bonded.", "host_band_edges_on_r²SCAN's_structure_with_the_mean_potentials_aligned": {"r²SCAN": {"valence_band_top_eV": 0.0, "conduction_band_bottom_eV": 1.92}, "HSE06": {"valence_band_top_eV": -0.27, "conduction_band_bottom_eV": 2.0}}, "host_static_permittivity_in_r²SCAN_principal_values": [10.9, 10.9, 11.0], "r²SCAN": {"moments_and_shares": "within VASP's atomic spheres", "nearest_atoms_of_the_replaced_atom_Å": {"P": [2.54, 2.54, 2.54, 2.54]}, "by_charge": {"+2": {"is_settled": false, "nearest_atoms_Å": {"P": [2.93, 3.0, 3.04, 3.11], "Al": [3.4]}, "guest_off_its_site_Å": 0.87, "largest_move_of_a_host_atom_Å": 1.14, "the_cell's_moment_μB": 2, "moment_on_the_guest_μB": 0.04, "highest_filled_orbital": {"eV": -0.19, "percent_on_the_guest": 2}, "lowest_empty_orbital": {"eV": 0.55, "percent_on_the_guest": 7}}, "+1": {"nearest_atoms_Å": {"P": [2.9, 2.96, 3.0, 3.06], "Al": [3.42], "In": [3.47]}, "guest_off_its_site_Å": 1.0, "largest_move_of_a_host_atom_Å": 1.18, "the_cell's_moment_μB": 1, "moment_on_the_guest_μB": 0.02, "highest_filled_orbital": {"eV": 0.06, "percent_on_the_guest": 4}, "lowest_empty_orbital": {"eV": 0.71, "percent_on_the_guest": 5}}, "0": {"is_settled": false, "nearest_atoms_Å": {"P": [2.84, 2.9, 2.9, 2.99]}, "guest_off_its_site_Å": 0.58, "largest_move_of_a_host_atom_Å": 0.68, "the_cell's_moment_μB": 2, "moment_on_the_guest_μB": 0.06, "highest_filled_orbital": {"eV": 0.11, "percent_on_the_guest": 9}, "lowest_empty_orbital": {"eV": 0.51, "percent_on_the_guest": 6}}, "-1": {"nearest_atoms_Å": {"P": [2.79, 2.88, 2.88, 2.89]}, "guest_off_its_site_Å": 0.57, "largest_move_of_a_host_atom_Å": 0.82, "the_cell's_moment_μB": 1, "moment_on_the_guest_μB": 0.04, "highest_filled_orbital": {"eV": 0.27, "percent_on_the_guest": 6}, "lowest_empty_orbital": {"eV": 0.79, "percent_on_the_guest": 9}}, "-2": {"nearest_atoms_Å": {"P": [2.81, 2.84, 2.85, 2.85]}, "guest_off_its_site_Å": 0.16, "largest_move_of_a_host_atom_Å": 0.43, "the_cell's_moment_μB": 0, "highest_filled_orbital": {"eV": 0.53, "percent_on_the_guest": 7}, "lowest_empty_orbital": {"eV": 2.24, "percent_on_the_guest": 1}}}}, "HSE06": {"moments_and_shares": "Hirshfeld's and Voronoi's, in our DFT code", "nearest_atoms_of_the_replaced_atom_Å": {"P": [2.54, 2.54, 2.54, 2.54]}, "by_charge": {"+1": {"nearest_atoms_Å": {"P": [2.92, 2.97, 2.97, 3.01], "Al": [3.45], "In": [3.5]}, "guest_off_its_site_Å": 0.97, "largest_move_of_a_host_atom_Å": 1.15, "the_cell's_moment_μB": 1, "moment_on_the_guest_μB": 0.04, "highest_filled_orbital": {"eV": -0.05, "percent_on_the_guest": 4}, "lowest_empty_orbital": {"eV": 1.15, "percent_on_the_guest": 4}}, "0": {"nearest_atoms_Å": {"P": [2.85, 2.86, 2.94, 2.97], "In": [3.46], "Al": [3.47]}, "guest_off_its_site_Å": 0.97, "largest_move_of_a_host_atom_Å": 1.22, "the_cell's_moment_μB": 0, "highest_filled_orbital": {"eV": 0.25, "percent_on_the_guest": 4}, "lowest_empty_orbital": {"eV": 1.96, "percent_on_the_guest": 2}}, "-1": {"nearest_atoms_Å": {"P": [2.8, 2.86, 2.87, 2.87]}, "guest_off_its_site_Å": 0.54, "largest_move_of_a_host_atom_Å": 0.79, "the_cell's_moment_μB": 1, "moment_on_the_guest_μB": 0.06, "highest_filled_orbital": {"eV": 0.16, "percent_on_the_guest": 4}, "lowest_empty_orbital": {"eV": 1.17, "percent_on_the_guest": 6}}, "-2": {"nearest_atoms_Å": {"P": [2.83, 2.83, 2.84, 2.84]}, "guest_off_its_site_Å": 0.14, "largest_move_of_a_host_atom_Å": 0.42, "the_cell's_moment_μB": 0, "highest_filled_orbital": {"eV": 0.44, "percent_on_the_guest": 5}, "lowest_empty_orbital": {"eV": 2.63, "percent_on_the_guest": 1}}}}, "DD-RSH-CAM": {"moments_and_shares": "Hirshfeld's and Voronoi's, in our DFT code", "nearest_atoms_of_the_replaced_atom_Å": {"P": [2.54, 2.54, 2.54, 2.54]}, "by_charge": {"+2": {"is_settled": false, "nearest_atoms_Å": {"P": [2.93, 2.99, 3.02, 3.04], "Al": [3.42]}, "guest_off_its_site_Å": 0.86, "largest_move_of_a_host_atom_Å": 1.12, "the_cell's_moment_μB": 2, "moment_on_the_guest_μB": 0.09, "highest_filled_orbital": {"eV": -0.29, "percent_on_the_guest": 2}, "lowest_empty_orbital": {"eV": 1.07, "percent_on_the_guest": 5}}, "+1": {"nearest_atoms_Å": {"P": [2.91, 2.96, 2.97, 3.01], "Al": [3.44], "In": [3.49]}, "guest_off_its_site_Å": 0.98, "largest_move_of_a_host_atom_Å": 1.15, "the_cell's_moment_μB": 1, "moment_on_the_guest_μB": 0.04, "highest_filled_orbital": {"eV": -0.05, "percent_on_the_guest": 4}, "lowest_empty_orbital": {"eV": 1.31, "percent_on_the_guest": 4}}, "0": {"nearest_atoms_Å": {"P": [2.85, 2.85, 2.94, 2.97], "In": [3.45], "Al": [3.46]}, "guest_off_its_site_Å": 0.99, "largest_move_of_a_host_atom_Å": 1.22, "the_cell's_moment_μB": 0, "highest_filled_orbital": {"eV": 0.27, "percent_on_the_guest": 3}, "lowest_empty_orbital": {"eV": 2.08, "percent_on_the_guest": 2}}, "-1": {"nearest_atoms_Å": {"P": [2.79, 2.85, 2.86, 2.86]}, "guest_off_its_site_Å": 0.55, "largest_move_of_a_host_atom_Å": 0.79, "the_cell's_moment_μB": 1, "moment_on_the_guest_μB": 0.06, "highest_filled_orbital": {"eV": 0.17, "percent_on_the_guest": 4}, "lowest_empty_orbital": {"eV": 1.34, "percent_on_the_guest": 6}}, "-2": {"nearest_atoms_Å": {"P": [2.82, 2.82, 2.83, 2.83]}, "guest_off_its_site_Å": 0.14, "largest_move_of_a_host_atom_Å": 0.42, "the_cell's_moment_μB": 0, "highest_filled_orbital": {"eV": 0.46, "percent_on_the_guest": 5}, "lowest_empty_orbital": {"eV": 2.75, "percent_on_the_guest": 1}}}}}, "structure": {"host": {"relaxed_in": "r²SCAN", "relaxed_by": "our DFT code", "cell": {"a": 4.016, "c": 5.694}, "sites": [["In", "1a", 0, 0, 0], ["Al", "1c", 0.5, 0.5, 0.5], ["P", "2g", 0, 0.5, 0.2724]], "starting_structure": "a calculated one, made by putting other elements into a structure from the Materials Project or the Crystallography Open Database and relaxing it with the learned potential PET-OMat"}, "defect_in_r²SCAN": {"supercell_vectors_Å": [[-4.016, -8.033, -5.694], [4.016, -8.033, 5.694], [-8.033, 4.016, 5.694]], "the_16_nearest_atoms_from_the_guest_by_charge_Å": {"+2, not settled": [["P", 2.36, 0.68, -1.61], ["P", -2.74, 0.31, -1.17], ["P", -0.46, -1.77, 2.42], ["P", -0.37, 2.14, 2.23], ["Al", 1.76, -1.62, -2.41], ["In", -0.41, -3.62, 0.66], ["Al", -2.43, -1.77, -2.24], ["Al", 1.39, 2.72, -2.22], ["P", -0.39, -1.61, -3.46], ["In", 3.76, 0.45, 0.64], ["P", 1.59, -3.49, -0.92], ["Al", -2.51, 2.43, -2.22], ["Al", 1.59, -1.65, 3.59], ["In", -0.45, 4.19, 0.76], ["P", -0.53, 2.44, -3.51], ["P", 3.53, -1.55, 2.2]], "+1": [["P", 1.97, 0.8, -1.97], ["P", -0.89, -1.78, 2.2], ["P", -2.7, 0.41, -1.24], ["P", -0.77, 2.25, 1.93], ["Al", 1.33, -1.51, -2.76], ["In", 3.41, 0.59, 0.31], ["In", -0.83, -3.56, 0.36], ["P", 1.16, -3.37, -1.24], ["Al", 1.19, -1.57, 3.31], ["P", 3.11, -1.43, 1.87], ["Al", 0.95, 2.8, -2.55], ["Al", -2.82, -1.54, -2.48], ["P", -0.81, -1.51, -3.81], ["Al", 1.14, 2.44, 3.25], ["In", -0.85, 4.3, 0.47], ["P", 3.15, 2.52, 1.92]], "0, not settled": [["P", -1.94, -0.05, -2.07], ["P", 0.61, 2.21, 1.77], ["P", 0.62, -2.25, 1.73], ["P", 2.49, -0.05, -1.65], ["In", -3.56, -0.05, -0.08], ["Al", -1.46, 2.01, 2.86], ["Al", -1.44, -2.08, 2.85], ["In", 0.59, 3.89, -0.1], ["Al", -1.45, 2.04, -3.04], ["Al", -1.46, -2.14, -3.02], ["In", 0.61, -3.97, -0.09], ["P", -3.41, 1.95, 1.46], ["P", -3.42, -2.04, 1.49], ["P", -1.43, -0.04, 4.08], ["Al", 2.6, 1.91, -2.92], ["Al", 2.66, 2.0, 2.88]], "-1": [["P", -0.02, 2.16, 1.78], ["P", -2.03, -0.5, -1.97], ["P", 0.0, -2.52, 1.4], ["P", 2.04, -0.52, -1.98], ["In", -0.01, 3.61, -0.33], ["Al", -2.14, 1.59, 2.67], ["Al", 2.09, 1.61, 2.7], ["In", 3.89, -0.48, -0.31], ["In", -3.96, -0.52, -0.39], ["Al", 2.01, 1.46, -3.19], ["Al", -2.06, 1.47, -3.18], ["Al", -2.0, -2.53, 2.58], ["Al", 1.98, -2.54, 2.59], ["P", 2.0, -0.48, 3.84], ["In", 0.03, -4.36, -0.25], ["P", -2.03, -0.47, 3.84]], "-2": [["P", 0.0, -2.14, 1.82], ["P", -2.17, 0.15, -1.83], ["P", 0.02, 2.27, 1.72], ["P", 2.19, 0.17, -1.82], ["In", 0.01, -3.81, -0.01], ["In", 3.96, 0.18, -0.05], ["In", -3.98, 0.13, -0.13], ["Al", 2.02, -1.9, 2.88], ["Al", -2.04, -1.9, 2.87], ["In", -0.01, 4.03, -0.01], ["Al", 2.06, -1.83, -2.95], ["Al", -2.08, -1.85, -2.94], ["Al", -2.0, 2.21, 2.83], ["Al", 2.0, 2.22, 2.87], ["Al", 2.03, 2.15, -2.96], ["Al", -2.08, 2.15, -2.95]]}}}, "notes": {"on all the methods": ["Charges from +3 to −2 were calculated, in a supercell of 48 atoms whose images lie 10.6 Å apart. There, at one mean-value k-point, away from Γ, VASP relaxed 100 defect structures with PBEsol, and then, with r²SCAN, the best at each charge that the defect held. A relaxation stops, often at its first step in the second functional, once it is predicted to gain under 4 meV more in the first or 8 meV in the second (16 after its first step), and that gain is counted. One that runs out of steps may have up to 50 meV left. The size correction (after Kumagai and Oba) uses a static permittivity of 10.9 to 11.0 by axis. Of the structures in PBEsol, 52 began from random distortions, at charges of +2, +1, 0, −1 and −2. Where PBEsol left other forms near the best there, the lowest few were relaxed in r²SCAN too. Last, four in PBEsol began from the best structure of a nearby charge. That stage, with its finds carried to nearby charges, lowered the first supercell's own state by 0.21 eV at +2, 0.09 eV at +1 and 0.07 eV at −1. Since the first supercell's size can decide between close structures, twelve more of them, at charges of +2, +1, 0, −1 and −2, were relaxed in r²SCAN in a larger one too. No clearly lower state came of that. After all that, one more structure was supplied, since other runs of ours suggested a lower state or a further stable charge. At 0 there was one from an earlier pass of this study, which only a hybrid had reached. That one was relaxed in r²SCAN in the first supercell and, if it was sound there, in the larger one, which decides. At 0 it gave no clearly lower state that is counted in r²SCAN.", "Only the nearest neighbours are listed, so longer bonds may be left out.", "Every value leaves out spin–orbit coupling, which in r²SCAN narrows the host's gap by 0.05 eV (3%).", "The host was relaxed with its symmetry kept. On a coarser k-mesh that both codes took, VASP's gap with the supercell's PAW files differs from our DFT code's in HSE06 by +0.003 eV (+0.1%), and in DD-RSH-CAM by +0.011 eV (+0.5%).", "DD-RSH-CAM's share of exact exchange comes from the electronic permittivity in r²SCAN, and wasn't made self-consistent. Fitted to the screening in the random-phase approximation on r²SCAN's bands, its inverse range is 1.22 Å⁻¹.", "The search can still miss a lower structure. In 91 settled defects of a random sample, twelve further random starting structures at each charge that they held lowered the least energy at some Fermi level by over 0.1 eV in 11, in r²SCAN's first supercell. The median of those falls was 0.4 eV (17% of the gap), and the largest 1.9 eV. Counting unstable charges too, 27 of 424 states fell by over 0.1 eV. This record's values include no such further random structures.", "At a charge of +2, +1 and −1, the search's last stage replaced its earlier state, for a gain of under 0.5 eV. That earlier state could still be the lower in a larger supercell or a hybrid.", "To scale any error here, 0.1 eV is 4.4% of this crystal's gap in HSE06. The tests and other runs of ours that the methods' notes cite mostly used earlier builds of the programs."], "on r²SCAN": ["Aligned by the mean electrostatic potential, HSE06's valence-band top lies 0.27 eV below r²SCAN's, and its conduction-band bottom 0.08 eV above r²SCAN's, whose gap is 1.92 eV with the supercell's settings. Unless it is said below, a deep level stays put while those edges move, so its depth changes by that edge's shift.", "With r²SCAN, VASP also relaxed the states that are stable or nearly so in a larger supercell, of 96 atoms whose images lie 13.9 Å apart, and corrected them likewise. That changed their energies by +0.34 eV at +2, +0.33 eV at +1, +0.17 eV at 0, +0.10 eV at −1 and +0.06 eV at −2. The results include those changes, while the structures and the relaxation that follows a capture are the first cell's. Any other charge takes the change of the nearest one that was repeated. Counting from the valence-band top, the first cell alone gave (+2/+1) at 0.09 eV; (+1/0) at 0.67 eV; (0/−1) at 0.81 eV; (−1/−2) at 1.31 eV. Not all of that is settled. A still larger cell might move (+1/0) and the formation energy by up to as much again, either way.", "At a charge of −2, it has 4 P at 2.81 to 2.85 Å, where In had 4 P at 2.54 Å. At a charge of −1, with one unpaired electron and 59% of the atoms' spin on one P, it has 4 P at 2.79 to 2.89 Å, where In had 4 P at 2.54 Å, and lies 0.6 Å off the site, and one P atom has moved 0.8 Å away from the defect's site. At a charge of 0, with two unpaired electrons and 64% of the atoms' spin on three P, it has 4 P at 2.84 to 2.99 Å, where In had 4 P at 2.54 Å, and lies 0.6 Å off the site. At a charge of +1, with one unpaired electron and 57% of the atoms' spin on one P, it has 4 P at 2.90 to 3.06 Å, 1 Al at 3.42 Å and 1 In at 3.47 Å, where In had 4 P at 2.54 Å, and lies 1.0 Å off the site, and one P atom has moved 1.2 Å away from the defect's site, and two P have formed a bond of 2.25 Å. At a charge of +2, with two unpaired electrons and 57% of the atoms' spin on two P, it has 4 P at 2.93 to 3.11 Å and 1 Al at 3.40 Å, where In had 4 P at 2.54 Å, and lies 0.9 Å off the site, and one P atom has moved 1.1 Å away from the defect's site, and two P have formed a bond of 2.26 Å.", "These energies put the crystal 14 meV per atom above its competing phases of other formulas, which is within the functional's error, so it is taken as level with them, which narrows the chemical potentials' range or fixes them.", "Of that relaxation, 0.05 eV is the correction for the cell's size, mostly for the ions' polarisation beyond it. The motion and its forces are only those within the cell. By the forces that set off that motion, the phonons' mean energy is 23 meV, and so the Huang–Rhys factor is 11. That makes the band 0.18 eV wide at half its height in the cold, and 0.28 eV at 300 K. The two states' parabolas cross 1.0 eV up, which is the classical barrier to capture without light. Any error in HSE06's gap passes into these energies. Stiff modes rule the phonons' mean energy, so the Huang–Rhys factor is a lower bound. In our tests of an earlier version of this method in GaN, emission peaks were 0.15 to 0.9 eV too low, or 4 to 26% of its gap.", "At a charge of +2 at least one starting structure didn't settle, or moved atoms too far out for this cell, and is left out. The spin isn't settled, since in the first supercell, with no unpaired electrons the charge of 0 lies only about 0.01 eV higher than with two. The study stops at a charge of +3, though the defect may have more electrons to lose. So a level may be missing, and the formation energy too high where the Fermi level is low. Runs beyond it were made, but some didn't settle or moved atoms too far out for this cell.", "At a charge of +2 the last hole lies on the host, is repelled by the defect, and is bound by less than the valence-band top moves from r²SCAN to HSE06, so that charge isn't counted. Whether a charge more positive than +1 is stable isn't known, since that turns on an energy that this method can't give.", "These numbers aren't settled, and are only for information. With the Fermi level at the valence-band top, the formation energy came out at 4.30 eV at a charge of +3 and 3.40 eV at +2. Counted from the valence-band top, the runs put the level (+2/+1) at 0.08 eV.", "The charge 0 is stable by only 0.11 eV, which is within this method's error, so it may not be stable at all.", "The chemical potentials rest on energies at 0 K in r²SCAN, by our DFT code, of the elements, the host and any competing phases, each relaxed within its symmetry and searched for lower magnetic states in small cells. Those phases were picked from lists of known and predicted crystals by earlier calculations and learned potentials' estimates, so one may have been missed. Unmeasured cells that seem to be only the host with a little of the guest weren't counted.", "The potentials depend on a compound of which our lists have no measured structure. If it isn't really so stable, the defect would usually cost less."], "on HSE06": ["Our DFT code then relaxed the perfect cell and eight of the defect's structures in HSE06, on the same lattice. The perfect cell's atoms hardly moved. The valence-band top and the gap of 2.27 eV are HSE06's by our DFT code for the crystal's own cell, whose atoms were relaxed likewise, but on a k-mesh and with its symmetry kept. That hardly changed the gap.", "At each structure's end our DFT code searched for a lower electronic state, with the net spin free. The atoms were held in that search, so it can miss a state that is lower only once they have moved. For the states that count it found none more than 0.03 eV lower.", "Last, this hybrid relaxed the defect straight from each supplied structure. At 0 that gave no clearly lower state that is counted.", "With r²SCAN, VASP also relaxed the states that are stable or nearly so in a larger supercell, of 96 atoms whose images lie 13.9 Å apart, and corrected them likewise. That changed their energies by +0.34 eV at +2, +0.33 eV at +1, +0.17 eV at 0, +0.10 eV at −1 and +0.06 eV at −2. HSE06 wasn't run in that cell, and its energies at those charges are given the same changes. A still larger cell might move a level by up to as much again, either way. Any other charge takes the change of the nearest one that was repeated. But the hybrid's state takes +0.24 eV at 0 instead, which is r²SCAN's change for another of its structures or spins.", "Not all of that study's levels are settled.", "At a charge of −2, it has 4 P at 2.83 Å, where In had 4 P at 2.54 Å. At a charge of −1, with one unpaired electron and 57% of the atoms' spin on one P, it has 4 P at 2.80 to 2.87 Å, where In had 4 P at 2.54 Å, and lies 0.5 Å off the site, and one P atom has moved 0.8 Å away from the defect's site. At a charge of 0, it has 4 P at 2.85 to 2.97 Å, 1 In at 3.46 Å and 1 Al at 3.47 Å, where In had 4 P at 2.54 Å, and lies 1.0 Å off the site, and one P atom has moved 1.2 Å away from the defect's site, and two P have formed a bond of 2.24 Å. At a charge of +1, with one unpaired electron and 60% of the atoms' spin on one P, it has 4 P at 2.92 to 3.01 Å, 1 Al at 3.45 Å and 1 In at 3.50 Å, where In had 4 P at 2.54 Å, and lies 1.0 Å off the site, and one P atom has moved 1.1 Å away from the defect's site, and two P have formed a bond of 2.25 Å.", "The defect's own relaxation in HSE06 gained 0.03 eV at +3, 0.03 eV at +2, 0.03 eV at +1, 0.04 eV at 0, 0.01 eV at −1 and 0.01 eV at −2.", "The atoms then move, by 4.0 amu^½ Å in mass-weighted distance, and give 0.32 eV to phonons, so the emission peaks at 0.85 eV. Of that relaxation, 0.05 eV is the correction for the cell's size, mostly for the ions' polarisation beyond it. The motion and its forces are only those within the cell. By the forces that set off that motion, the phonons' mean energy is 26 meV, and so the Huang–Rhys factor is 13. That makes the band 0.22 eV wide at half its height in the cold, and 0.32 eV at 300 K. The two states' parabolas cross 0.56 eV up, which is the classical barrier to capture without light. Any error in HSE06's gap passes into these energies. Stiff modes rule the phonons' mean energy, so the Huang–Rhys factor is a lower bound. This hybrid's light, as it's calculated here, wasn't checked against measurement.", "At a charge of +2 at least one starting structure didn't settle, or moved atoms too far out for this cell, and is left out.", "The search was cut short on the side of more positive charges, so one that isn't counted may be stable near the valence band.", "The search can miss holes that are trapped on separate anions, and the hybrid was given a further start for them only where its notes say so, on one choice of atoms. So a state with several holes may lie lower than any here, by some tenths of an eV or more, which would move or add levels on the valence band's side.", "This K has no valence electron left to give once the defect's charge is −2, so at 0 the further holes are on the host's atoms."], "on DD-RSH-CAM": ["Our DFT code then relaxed the perfect cell and eight of the defect's structures in DD-RSH-CAM, on the same lattice. The perfect cell's atoms moved by up to 0.01 Å, which gained 0.00 eV, and the defect's structures were given the same moves beforehand. The valence-band top and the gap of 2.38 eV are DD-RSH-CAM's by our DFT code for the crystal's own cell, whose atoms were relaxed likewise, but on a k-mesh and with its symmetry kept. That hardly changed the gap. DD-RSH-CAM's share of exact exchange falls from 100% at short range to 12% at long range, which is the inverse of the crystal's electronic permittivity, and is half way between at 0.4 Å.", "A charge of +2 isn't counted, since in r²SCAN the last carrier at +2 lies on the host, and is repelled by the defect.", "At each structure's end our DFT code searched for a lower electronic state, with the net spin free. The atoms were held in that search, so it can miss a state that is lower only once they have moved. For the states that count it found none more than 0.03 eV lower.", "Last, this hybrid relaxed the defect straight from each supplied structure. At 0 that gave no clearly lower state that is counted.", "With r²SCAN, VASP also relaxed the states that are stable or nearly so in a larger supercell, of 96 atoms whose images lie 13.9 Å apart, and corrected them likewise. That changed their energies by +0.34 eV at +2, +0.33 eV at +1, +0.17 eV at 0, +0.10 eV at −1 and +0.06 eV at −2. DD-RSH-CAM wasn't run in that cell, and its energies at those charges are given the same changes. A still larger cell might move a level by up to as much again, either way. Any other charge takes the change of the nearest one that was repeated. But the hybrid's state takes +0.24 eV at 0 instead, which is r²SCAN's change for another of its structures or spins.", "As the Fermi level rises through the gap, the defect's charge seems to go from +2 to +1, then 0, then −1, then −2. (+2/+1) isn't settled, and came out 0.08 eV above the valence-band top and 2.30 eV below the conduction-band bottom. (+1/0) lies 0.59 eV above the valence-band top and 1.79 eV below the conduction-band bottom. (0/−1) lies 0.84 eV above the valence-band top and 1.54 eV below the conduction-band bottom. (−1/−2) lies 1.30 eV above the valence-band top and 1.08 eV below the conduction-band bottom.", "That puts (+2/+1) 2.19 eV, (+1/0) 1.75 eV, (0/−1) 1.53 eV and (−1/−2) 1.00 eV below HSE06's conduction-band bottom. Not all of that study's levels are settled.", "At a charge of −2, it has 4 P at 2.83 Å, where In had 4 P at 2.54 Å. At a charge of −1, with one unpaired electron and 57% of the atoms' spin on one P, it has 4 P at 2.79 to 2.86 Å, where In had 4 P at 2.54 Å, and lies 0.5 Å off the site, and one P atom has moved 0.8 Å away from the defect's site. At a charge of 0, it has 4 P at 2.85 to 2.97 Å, 1 In at 3.45 Å and 1 Al at 3.46 Å, where In had 4 P at 2.54 Å, and lies 1.0 Å off the site, and one P atom has moved 1.2 Å away from the defect's site, and two P have formed a bond of 2.24 Å. At a charge of +1, with one unpaired electron and 59% of the atoms' spin on one P, it has 4 P at 2.91 to 3.01 Å, 1 Al at 3.44 Å and 1 In at 3.49 Å, where In had 4 P at 2.54 Å, and lies 1.0 Å off the site, and one P atom has moved 1.2 Å away from the defect's site, and two P have formed a bond of 2.24 Å. At a charge of +2, with two unpaired electrons and 57% of the atoms' spin on two P, it has 4 P at 2.93 to 3.04 Å and 1 Al at 3.42 Å, where In had 4 P at 2.54 Å, and lies 0.9 Å off the site, and one P atom has moved 1.1 Å away from the defect's site, and two P have formed a bond of 2.25 Å.", "The defect's own relaxation in DD-RSH-CAM gained 0.02 eV at +3, 0.02 eV at +2, 0.03 eV at +1, 0.03 eV at 0, 0.01 eV at −1 and 0.01 eV at −2.", "At a charge of −2 the defect can capture a hole from the valence-band top, which frees 1.30 eV. The atoms then move, by 4.2 amu^½ Å in mass-weighted distance, and give 0.33 eV to phonons, so the emission peaks at 0.97 eV. Of that relaxation, 0.05 eV is the correction for the cell's size, mostly for the ions' polarisation beyond it. The motion and its forces are only those within the cell. By the forces that set off that motion, the phonons' mean energy is 25 meV, and so the Huang–Rhys factor is 13. That makes the band 0.21 eV wide at half its height in the cold, and 0.32 eV at 300 K. The two states' parabolas cross 0.71 eV up, which is the classical barrier to capture without light. Any error in DD-RSH-CAM's gap passes into these energies. Stiff modes rule the phonons' mean energy, so the Huang–Rhys factor is a lower bound. This hybrid's light, as it's calculated here, wasn't checked against measurement.", "At a charge of +2 at least one starting structure didn't settle, or moved atoms too far out for this cell, and is left out. That near the valence-band top, and at so high a charge, (+2/+1) may not lie in the gap at all, given the error of the correction for the cell's size. The study stops at a charge of +3, though the defect may have more electrons to lose. So a level may be missing where the Fermi level is low. Runs beyond it were made, but some didn't settle or moved atoms too far out for this cell.", "The search can miss holes that are trapped on separate anions, and the hybrid was given a further start for them only where its notes say so, on one choice of atoms. So a state with several holes may lie lower than any here, by some tenths of an eV or more, which would move or add levels on the valence band's side.", "This K has no valence electron left to give once the defect's charge is −2, so at 0 the further holes are on the host's atoms."]}, "run_times": ["HSE06 single point, with a search for lower states, in our DFT code, 2 runs (48 atoms): 66 to 229 s each on 8 vCPUs (AMD EPYC, Intel Xeon).", "HSE06 relaxation, with a search for lower states, in our DFT code, 10 runs (48 atoms): 31 to 369 s each on 8 vCPUs (AMD EPYC, Intel Xeon).", "HSE06 band edges of the host in our DFT code (4 atoms): 3 s on 16 vCPUs (AMD EPYC).", "HSE06 relaxation of the host's own cell in our DFT code (4 atoms): 10 s on 8 vCPUs (Intel Xeon).", "HSE06 band edges of the host in our DFT code (4 atoms): 5 s on 8 vCPUs (AMD EPYC).", "DD-RSH-CAM single point, with a search for lower states, in our DFT code, 2 runs (48 atoms): 85 to 198 s each on 8 vCPUs (AMD EPYC, Intel Xeon).", "DD-RSH-CAM relaxation, with a search for lower states, in our DFT code, 10 runs (48 atoms): 56 to 551 s each on 8 vCPUs (AMD EPYC, Intel Xeon).", "DD-RSH-CAM band edges of the host in our DFT code (4 atoms): 5 s on 16 vCPUs (AMD EPYC).", "DD-RSH-CAM relaxation of the host's own cell in our DFT code (4 atoms): 28 s on 8 vCPUs (Intel Xeon).", "DD-RSH-CAM band edges of the host in our DFT code (4 atoms): 12 s on 8 vCPUs (Intel Xeon).", "HSE06 single point of a reference in our DFT code, 2 runs (1 atoms): 9 to 15 s each on 8 vCPUs (AMD EPYC).", "r²SCAN single point, with a search for lower states, in our DFT code, 6 runs (48 atoms): 45 to 148 s each on 8 vCPUs (Intel Xeon).", "r²SCAN single point of a reference in our DFT code, 2 runs (1 atoms): 4 to 6 s each on 8 vCPUs (AMD EPYC).", "G₀W₀ of the host in our DFT code (4 atoms): 7 s on 16 vCPUs (AMD EPYC).", "G₀W₀ of a doped supercell in our DFT code (48 atoms): 74 s on 16 vCPUs (Intel Xeon)."]}